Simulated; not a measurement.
{"formula": "NaAgMnTe3", "space_group": "P2_1/m", "property": "relaxed structure and formation energy", "method": {"name": "r²SCAN+rVV10", "program": "dft"}, "notes": ["A learned potential took the relaxation's first steps, and DFT finished it. No distortion of lower symmetry was looked for, except any that an order of spins or orbitals brings, so the crystal may be unstable against one.", "The values with spin–orbit coupling rest on a further run, with no atom moved and the spins started along c. All the others leave it out.", "The hull is built from a list of measured and predicted phases of these elements, in the same method. Most of those were relaxed by a learned potential and then loosely by DFT, which in a few left the potential's cell as it was.", "In our tests the cohesive energies of 22 transition metals missed by 0.4 eV per atom on average, and a compound carries its elements' errors in proportion.", "The states at the Fermi level are averaged over about 0.1 eV.", "A label such as Te1 counts that element's sites, in the structure's order.", "The formation energy is relative to bcc Na, fcc Ag, antiferromagnetic δ-Mn (lower in r²SCAN+rVV10 than its usual form) and trigonal Te.", "Our list of phases has no other structure of this formula, so none was compared.", "r²SCAN+rVV10 can give a metal moments that are too large, or that the real one lacks, and can choose the wrong order."], "values": {"formation_energy_eV_per_atom": -0.462, "energy_above_hull_meV_per_atom": 61, "cohesive_energy_eV_per_atom": 3.01, "band_gap_eV": 0.0, "states_at_fermi_level_per_eV_per_atom": 0.32, "unenhanced_sommerfeld_coefficient_mJ_per_K2_per_mol_of_atoms": 0.76, "density_g_per_cm3": 6.03, "volume_Å3_per_atom": 26.08, "magnetic_order": "ferromagnetic", "kind_of_order_is_decided_in_this_method": true, "net_moment_μB_per_formula_unit": 3.25, "formation_energy_with_spin_orbit_eV_per_atom": -0.463, "band_gap_with_spin_orbit_eV": 0.0, "states_at_fermi_level_with_spin_orbit_per_eV_per_atom": 0.32, "dimensions_of_bonding": 3, "is_polar": false, "nearest_neighbours_Å": {"Ag–Te": 2.76, "Mn–Te": 2.77, "Na–Te": 3.29}, "neighbours": {"Na": "7 Te at 3.29 to 3.43 Å and 2 Ag at 3.45 Å", "Ag": "4 Te (1 at 2.76, 2 at 2.84 and 1 at 2.90 Å), 2 Ag at 2.80 Å, 2 Na at 3.45 Å and 2 Mn at 3.45 Å [AgTe₄ tetrahedron, angles 91 to 122°]", "Mn": "6 Te (1 at 2.77 and 5 at 2.78 Å) and 2 Ag at 3.45 Å [MnTe₆ octahedron, angles 84 to 104°]", "Te1": "1 Ag at 2.76 Å, 2 Mn at 2.78 Å and 3 Na (2 at 3.40 and 1 at 3.43 Å)", "Te2": "3 Mn (1 at 2.77 and 2 at 2.78 Å) and 2 Na at 3.31 Å", "Te3": "1 Mn at 2.78 Å, 3 Ag (2 at 2.84 and 1 at 2.90 Å) and 2 Na at 3.29 Å"}, "lowest_mixture_of_other_formulas": [{"formula": "NaAgTe", "space_group": "P4/nmm", "share_of_atoms": 0.5, "formation_energy_eV_per_atom": -0.638, "structure_is_by_analogy": true}, {"formula": "MnTe2", "space_group": "P-3m1", "share_of_atoms": 0.5, "formation_energy_eV_per_atom": -0.41, "structure_is_by_analogy": true}], "energy_above_that_mixture_meV_per_atom": 61}, "structure": {"cell": {"a": 8.381, "b": 4.045, "c": 9.515, "beta": 104.03}, "sites": [["Na", "2e", 0.1991, 0.25, 0.2685], ["Ag", "2e", 0.0644, 0.25, 0.599], ["Mn", "2e", 0.6761, 0.25, 0.1524], ["Te", "2e", 0.116, 0.25, 0.8969], ["Te", "2e", 0.554, 0.25, 0.8549], ["Te", "2e", 0.7186, 0.25, 0.4511]], "relaxed_in": "r²SCAN+rVV10", "before_relaxation": {"source": "a calculated one from the Alexandria database", "space_group": "P2_1/m", "cell": {"a": 8.498, "b": 4.048, "c": 9.637, "beta": 105.22}, "sites": [["Na", "2e", 0.2036, 0.25, 0.2731], ["Ag", "2e", 0.064, 0.25, 0.6043], ["Mn", "2e", 0.6812, 0.25, 0.1528], ["Te", "2e", 0.1205, 0.25, 0.9015], ["Te", "2e", 0.5451, 0.25, 0.8601], ["Te", "2e", 0.7175, 0.25, 0.4447]]}}, "notes_on_the_results": {"notes": ["Through its 7 Te, Na shares faces with 2 Na, edges with 2 Na, 3 Ag and 4 Mn, and corners with 3 Ag and 6 Mn. Through its 4 Te, Ag shares edges with 3 Na, 2 Ag and 2 Mn, and corners with 3 Na, 2 Ag (Ag–Te–Ag 91°) and 1 Mn. Through its 6 Te, Mn shares edges with 4 Na, 2 Ag and 4 Mn, and corners with 6 Na and 1 Ag.", "The MnTe₂ in the mixture lies 5 meV per atom below a measured form, which is in space group Pa-3 (COD 1011352)."], "on_the_method": {"known_error": "On compounds with a large volume per atom in our tests, it missed measured formation enthalpies by 0.06 eV per atom and volumes by 1.7% on average. Its competing phases and elements may have used any of our builds. Put on one zero, their energies agreed within 0.13 meV per atom in nine of ten, but about one magnetic run in fifty ended in another state."}}, "run_times": {"relaxation_and_ground_state": ["The learned potential PET-OMat, first guess at the structure, which DFT may not use (12 atoms): 9 s on 4 vCPUs (AMD EPYC).", "r²SCAN+rVV10 single point (12 atoms, 36 k-points, spin-polarised): 41 s on 4 vCPUs (Intel Xeon).", "r²SCAN+rVV10 single point, 17 runs (spin-polarised): from 12 s (12 atoms, 112 k-points, light settings) to 1.8 min (48 atoms, 28 k-points, light settings) on 16 vCPUs (Intel Xeon), summing to 11 min.", "r²SCAN+rVV10 relaxation, 2 runs (spin-polarised): 44 s (12 atoms, 120 k-points, 7 steps) and 99 s (24 atoms, 144 k-points, 6 steps) on 16 vCPUs (Intel Xeon).", "r²SCAN+rVV10 single point with band energies (12 atoms, 288 k-points, bands at 222 k-points, spin-polarised): 60 s on 16 vCPUs (Intel Xeon).", "r²SCAN+rVV10 single point with density of states (12 atoms, 70 k-points, 560-point k-mesh for the density of states, spin-polarised): 28 s on 16 vCPUs (Intel Xeon).", "r²SCAN+rVV10+SOC single point with density of states (12 atoms, 70 k-points, 560-point k-mesh for the density of states): 2.1 min on 16 vCPUs (Intel Xeon).", "Together these used 4.5 vCPU-hours."]}}